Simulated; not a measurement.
{"formula": "RbLiZn2O3", "space_group": "P4_2/mnm", "property": "electric field gradients and quadrupole couplings", "method": {"name": "r²SCAN", "program": "dft", "known_error": "In our tests on 74 crystals, 83 quadrupole couplings of various elements lay typically 10% from the measured ones, and within 25% four times in five, though small ones can be far off."}, "notes": ["The gradients are for atoms at rest. Vzz is the tensor's principal value of largest size. A coupling is the size of eQVzz/h, for the isotope's tabulated quadrupole moment Q (Stone, IAEA, INDC(NDS)-0833, 2021). A site's number counts its element's sites in the structure's order.", "The remaining notes are on the crystal's structure and ground state.", "The gap in r²SCAN is typically 20 to 30% too narrow, by our tests."], "structure": {"cell": {"a": 10.308, "c": 3.419}, "sites": [["Rb", "4f", 0.1095, 0.1095, 0], ["Li", "4g", 0.2015, 0.7985, 0], ["Zn", "8i", 0.1718, 0.4271, 0], ["O", "4f", 0.3583, 0.3583, 0], ["O", "8i", 0.1545, 0.6143, 0]], "relaxed_in": "r²SCAN", "starting_structure": "a measured one from the Crystallography Open Database"}, "values": {"sites": {"Rb": {"Vzz_1e21_V_per_m2": -1.98, "asymmetry": 0.33, "isotope": "87Rb", "quadrupole_coupling_size_MHz": 6.39, "highest_NQR_line_MHz": 3.25}, "Li": {"Vzz_1e21_V_per_m2": -0.162, "asymmetry": 0.55, "isotope": "7Li", "quadrupole_coupling_size_MHz": 0.156, "highest_NQR_line_MHz": 0.082}, "Zn": {"Vzz_1e21_V_per_m2": 4.79, "asymmetry": 0.52, "Vzz_axis": "at right angles to c", "isotope": "67Zn", "quadrupole_coupling_size_MHz": 14.1, "highest_NQR_line_MHz": 4.05}, "O1": {"Vzz_1e21_V_per_m2": 6.63, "asymmetry": 0.44, "isotope": "17O", "quadrupole_coupling_size_MHz": 4.1, "highest_NQR_line_MHz": 1.19}, "O2": {"Vzz_1e21_V_per_m2": -4.9, "asymmetry": 0.18, "isotope": "17O", "quadrupole_coupling_size_MHz": 3.03, "highest_NQR_line_MHz": 0.904}}}, "ground_state": {"method": "r²SCAN", "program": "dft", "energy_above_hull_meV_per_atom": 0, "magnetic_order": "none"}, "run_times": {"this_property": ["r²SCAN single point with electric field gradients (28 atoms, 108 k-points): 23 s on 4 vCPUs (AMD EPYC)."]}}